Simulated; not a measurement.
{"formula": "SrCO3", "space_group": "Pnma", "property": "the elastic constants, and the bulk, shear and Young's moduli", "method": {"name": "small strains, starting from the crystal as relaxed in LDA", "program": "our DFT code", "run_in": "LDA", "as_run": ["Our DFT code strained the relaxed crystal, in LDA."], "by_quantity": ["bulk modulus: LDA, Hill's mean"], "in_general": "The cell is strained slightly along each independent direction, its atoms are relaxed, and the elastic constants are read from the stresses, in the ground state's own method and magnetic order. The moduli are Hill's means for a dense polycrystal at 0 K. They say how a perfect crystal gives at first, and nothing of when it yields or breaks. Our DFT code, VASP or ABINIT gives the forces and stresses, and our own scripts fit the constants to them. Outside our DFT code they also relax the atoms, and they correct VASP's stress for its cutoff."}, "notes": ["Our DFT code strained the relaxed crystal, in LDA."], "values": {"bulk_modulus_in_GPa": 73, "shear_modulus_in_GPa": 36, "Young's_modulus_in_GPa": 92}, "structure": {"cell": {"a": 5.785, "b": 5.029, "c": 8.31}, "sites": [["Sr", "4c", 0.2435, 0.25, 0.0836], ["C", "4c", 0.0901, 0.25, 0.7419], ["O", "4c", 0.0999, 0.25, 0.5879], ["O", "8d", 0.0907, 0.0293, 0.8195]], "relaxed_in": "LDA", "starting_structure": "a measured one from the Crystallography Open Database"}, "notes_on_the_results": {"notes": ["Elastic constants in GPa (atoms relaxed under strains of about 1%, x along a and y in the plane of a and b): C₁₁ = 82.2, C₁₂ = 40.6, C₁₃ = 52.1, C₂₂ = 174, C₂₃ = 65.3, C₃₃ = 123, C₄₄ = 42.6, C₅₅ = 38.8, C₆₆ = 29.8.", "A polycrystal, by Hill's mean: bulk modulus 73.0 GPa, shear modulus 35.5 GPa, Young's modulus 91.7 GPa, Poisson's ratio 0.29."]}, "run_times": {"this_calculation": ["Our DFT code, LDA relaxation in a fixed cell for the elastic constants, 7 runs (20 atoms, 90 k-points): from 3 s (1 step) to 66 s (8 steps) on 16 vCPUs, summing to 2.4 min."]}}